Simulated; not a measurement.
{"formula": "C12H18Au2CuN6", "space_group": "P2_1", "property": "refractive index and optical absorption", "method": {"name": "r²SCAN+rVV10 by independent particles, moved to HSE06's gap, without excitons, local fields, phonons or spin–orbit coupling", "program": "dft", "known_error": "We have no test on magnets, and in our tests on 54 other crystals with direct gaps over 1.2 eV, it missed the refractive index measured below the gap by 3% on average."}, "notes": ["In a magnet one shift for all transitions is crude, and those within an ion's own shell, which colour many such crystals, are missing. Local fields would lower the index and the absorption most for light polarised perpendicular to its chains. If p, d or f levels of Au form a band edge, spin–orbit coupling mixes them, which can brighten a weak or forbidden transition, though not one that parity forbids, and can shrink the spread between polarisations.", "The onsets share the error of HSE06's gap. In our tests on 44 magnetic insulators of 3d metals, HSE06 missed the measured gap, mostly an edge of absorption, by 0.7 eV on average, and was usually too wide.", "Coordinates of k are in the reciprocal axes of the conventional cell.", "The remaining notes are on the crystal's structure and ground state.", "Without a U, the gap in r²SCAN+rVV10 of a compound with moments on an open d shell can be several times too narrow.", "r²SCAN+rVV10 can choose the wrong magnetic order, or give one to a crystal that really has none."], "caution": "Some of these results are doubtful; see the notes after them.", "structure": {"cell": {"a": 8.452, "b": 11.115, "c": 8.81, "beta": 100.93}, "sites": [["Cu", "2a", 0.0736, 0.0068, 0.176], ["Au", "2a", 0.4776, 0.5234, 0.1802], ["Au", "2a", 0.4989, 0.7701, 0.9696], ["C", "2a", 0.0588, 0.7319, 0.7239], ["C", "2a", 0.0489, 0.762, 0.3067], ["C", "2a", 0.1499, 0.4103, 0.641], ["C", "2a", 0.1961, 0.5402, 0.6824], ["C", "2a", 0.2472, 0.5284, 0.0845], ["C", "2a", 0.3009, 0.5909, 0.5746], ["C", "2a", 0.299, 0.017, 0.7011], ["C", "2a", 0.2954, 0.3306, 0.6358], ["C", "2a", 0.3227, 0.8489, 0.0503], ["C", "2a", 0.3229, 0.1905, 0.1055], ["C", "2a", 0.4073, 0.3847, 0.5369], ["C", "2a", 0.4519, 0.5134, 0.5868], ["N", "2a", 0.0422, 0.6039, 0.6827], ["N", "2a", 0.0514, 0.3661, 0.7524], ["N", "2a", 0.1113, 0.5295, 0.0279], ["N", "2a", 0.1745, 1.014, 0.6181], ["N", "2a", 0.222, 0.8978, 0.0988], ["N", "2a", 0.2181, 0.1396, 0.1451], ["H", "2a", 0.0295, 0.0926, 0.4241], ["H", "2a", 0.0224, 0.1924, 0.6502], ["H", "2a", 0.1324, 0.7803, 0.6551], ["H", "2a", 0.0695, 0.4111, 0.5277], ["H", "2a", 0.1017, 0.7234, 0.2146], ["H", "2a", 0.0601, 0.273, 0.2934], ["H", "2a", 0.1137, 0.7401, 0.8456], ["H", "2a", 0.1448, 0.7931, 0.3989], ["H", "2a", 0.1273, 0.3422, 0.8523], ["H", "2a", 0.234, 0.59, 0.4551], ["H", "2a", 0.2655, 0.5444, 0.8008], ["H", "2a", 0.2563, 0.2407, 0.5951], ["H", "2a", 0.3343, 0.684, 0.6056], ["H", "2a", 0.3486, 0.3835, 0.4145], ["H", "2a", 0.3628, 0.3195, 0.7548], ["H", "2a", 0.5329, 0.5523, 0.5172], ["H", "2a", 0.5172, 0.5134, 0.7066], ["H", "2a", 0.4846, 0.8289, 0.4533]], "relaxed_in": "r²SCAN+rVV10", "starting_structure": "a measured one from the Crystallography Open Database"}, "values": {"refractive_index_at_long_wavelengths": 1.75, "electronic_permittivity": 3.05, "refractive_index_at_589_nm": 1.78, "refractive_index_at_589_nm_by_polarisation": {"nearly perpendicular to the ab plane": 1.72, "along b": 1.79, "at 3° from a": 1.85}, "birefringence_at_long_wavelengths": 0.12, "birefringence_at_589_nm": 0.128, "abbe_number": 26, "onset_of_direct_absorption_at_1_per_μm_eV": 3.25, "onset_above_band_gap_eV": 0.01, "onset_of_direct_absorption_at_10_per_μm_eV": 4.6, "direct_absorption_at_589_nm_per_μm": 0, "efficiency_of_an_ideal_solar_cell_0.5_μm_thick_by_direct_absorption_percent": 0.8}, "ground_state": {"method": "r²SCAN+rVV10", "program": "dft", "energy_above_hull_meV_per_atom": 219, "magnetic_order": "antiferromagnetic", "kind_of_order_is_decided_in_this_method": false}, "notes_on_the_results": {"notes": ["Every transition is moved up by 1.53 eV, which makes the least direct gap 3.25 eV, as in HSE06. That is also its band gap.", "The transition across r²SCAN+rVV10's least direct gap, at the zone-boundary point k = (0.5, 0.5, −0.5), is forbidden or nearly so: its Kane energy 2|p|²/m is under 0.01 eV. The first transition at that point whose mean Kane energy is 1 eV or more lies 2.19 eV higher.", "Some polarisation reaches 1 per μm at 3.25 eV, but from 3.75 to 4.23 eV none does, and only at 5.10 eV do they all. The first polarisation lies along b and the last at 43° from c, 90° apart. In between, the strongest absorption falls back to 0.03 per μm, at 3.90 eV.", "Up to 10 eV, the mean ε₂, smoothed by 0.1 eV, has peaks of 2.1 at 5.1 eV, 2.3 at 6.7 eV and 2.5 at 7.8 eV.", "A weaker band lies below the main absorption, and the onset at 1 per μm may be either's.", "The remaining notes are on the crystal's structure and ground state.", "Its volume ends 9% smaller and its cell's c ends 10% shorter than in the measured structure from which it began. The calculation leaves out thermal and zero-point expansion.", "The magnetic order is undecided, since the lowest states are too close to rank with confidence.", "The gap depends on the order: in r²SCAN+rVV10 and on the same k-points, another state, with a net moment of 1.0 μB per formula unit, has a gap that is 0.11 eV narrower."]}, "run_times": {"this_property": ["HSE06 single point with band energies (78 atoms, 8 k-points, bands at 5 k-points, spin-polarised): 2.1 min on 32 vCPUs (Intel Xeon).", "r²SCAN+rVV10 single point with independent-particle optics (78 atoms, 60 k-points, 346 bands, k·p interpolation between the k-points, spin-polarised): 7.5 min on 16 vCPUs (AMD EPYC).", "r²SCAN+rVV10 single point with independent-particle optics (78 atoms, 60 k-points, 1 k-point for the optics, 102 empty bands, spin-polarised): 4.8 min on 16 vCPUs (AMD EPYC).", "Together these used 4.4 vCPU-hours."]}}